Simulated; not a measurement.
{"subject": "Diffusion of one W adatom on W(110) with Au in a quarter of its top layer", "series": ["Adatoms on W(110) with Au in a quarter of its top layer, in which the adatom changes", "W adatoms on W(110), with a solute in a quarter of its top layer, in which the solute changes"], "substrate": "The cell has Au₄W₆₀ and one adatom, in 10.95 × 10.95 Å at 109°, and is 22.2 Å high. It was cut from the bcc crystal (a = 3.162 Å in r²SCAN+rVV10), with close-packed rows along x, and its lowest 32 atoms are held. The added element's arrangement is a chosen model, p(2×2), and wasn't compared with others, such as mixed, clustered or misfitted ones. The clean slab was relaxed in each semilocal method, also from one random shake, which found nothing lower by over 0.02 eV. No other reconstruction was tried, whatever the real face does.", "method": {"r²SCAN+rVV10": "Plane-wave PAW in the DFT code, with a cutoff of 450 eV (the middle of a smooth one), 3 × 3 k-points centred on Γ, Gaussian smearing of 0.15 eV extrapolated to zero, and a dipole correction. Spin is collinear, with a free moment. Each site and saddle is converged to 0.03 eV/Å on DFT's own forces, and each saddle's DFT curvature along its path is negative or nearly zero, unless a doubt says otherwise. Forces had an SCF tolerance of 1e-6 eV an atom, which is looser than the default. Each energy had the default, and the program's search for lower electronic states.", "PBEsol": "Converged in the same way at its own lattice constant (-0.2%), with a cutoff of 420 eV. Its points began at r²SCAN+rVV10's, and it had no search of its own for other sites or paths.", "RPBE": "Converged in the same way at its own lattice constant (+1.1%), with a cutoff of 420 eV. Its points began at r²SCAN+rVV10's, and it had no search of its own for other sites or paths.", "search": "The learned potential PET-MAD-S v1.6.0 and then PET-OMAD-S v1.0.0, corrected to this case's 47 r²SCAN+rVV10 points, proposed the structures. From 14 unlike places it found 2 sites and traced 7 paths between sites, and 5 exchanges with one surface atom, of which DFT followed the lowest if it came within about 0.6 eV of the hops. Every energy here is DFT's, but which sites a saddle joins, and the stability of each point in other directions, rest on that corrected potential.", "left_out": "The energies have no zero-point or thermal part, and no spin–orbit coupling. The cell is neutral, and the surface has no defects but those named."}, "known_errors": ["No measurement on a strained, capped, alloyed or partly covered metal was compared. Against 87 measured barriers on flat faces, mostly of metals, r²SCAN+rVV10's median error is 26% (0.08 eV), more often too high than too low, which misses our mark of 20%. Between cases that share an adatom or a substrate and differ by over 0.1 eV, it has the right order in 169 of 186 pairs, with a mean error of 47% of the mean difference. The measurements have errors too, and those of different laboratories sometimes differ severalfold. On the 67 that all three have, the median errors are 25% in r²SCAN+rVV10, 26% in PBEsol and 19% in RPBE.", "Against 26 measured adsorption energies of metal atoms, nearly all on metals, r²SCAN+rVV10's median error is 26% (0.53 eV; always guessing the measured median gives 15%), and it binds too strongly in 21. That misses our mark of 10%.", "A harder search from other starts, begun on another potential, was made for 24 random cases of this sort. It changed none of 31 barriers by over 0.03 eV, and 2 more had a value in only one of the searches. Rearranged structures are only met by chance, and it met one over 0.1 eV below the usual search's lowest in 1 of those cases. In one its lowest site was 1.6 eV (20%) higher.", "In 15 random cases on flat metals, two more layers with a finer k-mesh and more vacuum changed barriers by a mean of 0.01 eV (2% of their mean size) and at most 0.03 eV, and adsorption energies by a mean of 0.04 eV (1% or less of their mean size) and at most 0.14 eV. In 1 case the larger cell gave no barrier. In one more the two cells' lowest sites were unlike structures, 2.8 eV apart.", "In 11 random cases on flat metals, a wider cell changed barriers by a mean of 0.01 eV (3% of their mean size) and at most 0.07 eV, and adsorption energies by a mean of 0.04 eV (1% of their mean size) and at most 0.11 eV. In one more the two cells' lowest sites were unlike structures, 1.1 eV apart."], "meanings": "An adsorption energy is from the clean slab and the free atom, and is negative where the atom binds. A barrier for hopping is the highest saddle on the lowest route that was found from the adatom's lowest site to a copy of it, less that site's energy. A structure counts as rearranged, and not as a site, if an atom of the slab has left its place, or if the adatom lies over 2 Å below where it would touch the slab from above (by covalent radii).", "energies_eV": {"barrier for hopping, in the easiest direction": {"r²SCAN+rVV10": 1.743, "PBEsol": 1.723, "RPBE": 1.586}, "adsorption energy": {"r²SCAN+rVV10": -6.813, "PBEsol": -7.636, "RPBE": -6.369}, "energy after an exchange, from the adatom's lowest site": {"r²SCAN+rVV10": -2.146}}, "not_found": ["The barrier for exchange with a surface atom isn't given in r²SCAN+rVV10, PBEsol and RPBE. Its saddle lies 0.93, 0.94 and 0.82 eV above the lowest site, but it begins at another site, and in r²SCAN+rVV10 the lowest way to there that was traced takes about 0.99 eV."], "agreement_between_methods": ["The barrier for hopping spans 0.157 eV among these 3 methods, or 9% of their mean size.", "The adsorption energy spans 1.267 eV among these 3 methods, or 18% of their mean size.", "They agree on the sign of each energy that more than one of them gives."], "rates_per_second": {"about": "At 25, 100, 250 and 400 °C, for crossing one copy of that saddle from the site that its barrier counts from, by transition-state theory with no tunnelling or recrossing. Every method takes r²SCAN+rVV10's prefactors, which treat the adatom alone, on a held slab, as a quantum harmonic oscillator. The prefactors haven't been checked against measurements, and an error of 0.1 eV in a barrier changes a rate 49-fold at 25 °C and 5.6-fold at 400 °C.", "hopping, in the easiest direction": {"prefactor": "2.5e12, 2.5e12, 2.5e12, 2.5e12 (from vibrations of 2.6, 3.4 and 5.7 THz at the site, and 3.8 and 5.2 THz across the saddle)", "r²SCAN+rVV10": "8.7e-18, 7.3e-12, 4.1e-5, 2.2e-1", "PBEsol": "1.9e-17, 1.4e-11, 6.3e-5, 3.2e-1", "RPBE": "3.9e-15, 9.6e-10, 1.3e-3, 3.4e0", "fastest_over_slowest": "4.5e2, 1.3e2, 33, 15"}}, "routes_in_r²SCAN+rVV10": {"barrier for hopping, in the easiest direction": "Routes of this height span the whole plane. On the corrected potential one of them has 2 moves, of 2.4 and 3.1 Å, and advances by (1.8, -5.2) Å."}, "sites_and_saddles_in_r²SCAN+rVV10": {"lowest site": {"place": "0.3 Å from a long bridge (the lattice's own site)", "nearest_neighbours_A": "2 W at 2.43, 1 W at 2.69", "height_over_the_clean_slab's_outermost_atom_A": 1.43, "most_displaced_atom_of_the_slab": "Au, by 0.29 Å", "adatom's_Bader_charge_e": -0.02, "adatom's_Hirshfeld_moment_muB": 0.0, "change_in_the_work_function_eV": -0.45, "atoms_around_the_adatom_A": "W 0.00 0.00 0.00; W -0.68 -1.45 -1.83; W 1.14 1.12 -1.83; W -1.64 1.16 -1.78; Au 2.06 -1.45 -1.14; W 0.23 -0.16 -3.99; Au -3.47 -1.50 -1.49; Au 0.25 3.78 -1.49"}, "saddle of the hop": {"energy_over_the_lowest_site_eV": 1.743, "nearest_neighbours_A": "1 W at 2.36, 1 W at 2.55, 1 Au at 2.59", "height_over_the_clean_slab's_outermost_atom_A": 1.27, "most_displaced_atom_of_the_slab": "Au, by 1.18 Å, with its neighbours 2 W at 2.61, 1 W at 2.81, 1 W at 2.87 Å", "adatom's_Bader_charge_e": 0.14, "adatom's_Hirshfeld_moment_muB": 0.0, "change_in_the_work_function_eV": -0.42, "adatom's_rough_share_of_the_motion_along_the_path": 0.72, "atoms_around_the_adatom_A": "W 0.00 0.00 0.00; W 0.34 -1.62 -1.68; W 1.72 1.02 -1.58; Au -0.94 2.06 -1.28; W -2.35 -1.54 -1.65; W 3.12 -1.43 -1.62; Au 1.59 -3.47 -0.32; W -3.40 0.92 -1.67; W 1.26 -0.21 -3.85; W -1.46 -0.22 -3.78"}, "saddle of the exchange, whose barrier isn't given": {"energy_over_the_lowest_site_eV": 0.93, "nearest_neighbours_A": "1 W at 2.45, 2 W at 2.55, 1 Au at 2.59", "height_over_the_clean_slab's_outermost_atom_A": 1.1, "most_displaced_atom_of_the_slab": "Au, by 1.58 Å, with its neighbours 1 W at 2.59, 2 W at 2.69, 1 W at 2.70 Å", "adatom's_Bader_charge_e": 0.01, "adatom's_Hirshfeld_moment_muB": 0.22, "cell's_moment_muB": 0.14, "change_in_the_work_function_eV": -0.26, "adatom's_rough_share_of_the_motion_along_the_path": 0.32, "atoms_around_the_adatom_A": "W 0.00 0.00 0.00; W -1.10 -1.55 -1.54; W 1.70 -1.23 -1.44; W -1.73 1.20 -1.44; Au 1.49 2.11 0.05; W -0.04 -0.06 -3.62; W 3.52 1.26 -1.51; W 0.01 3.74 -1.51"}, "end of the exchange": {"energy_over_the_lowest_site_eV": -2.146, "nearest_neighbours_A": "1 Au at 2.65, 2 W at 2.66, 2 W at 2.69, 1 W at 2.71, 1 W at 2.75, 2 W at 3.12, 1 W at 3.15", "height_over_the_clean_slab's_outermost_atom_A": -0.33, "most_displaced_atom_of_the_slab": "Au, by 2.37 Å, with its neighbours 1 W at 2.65, 1 W at 2.68, 2 W at 3.00 Å", "place": "in the place of the atom that it pushed out", "adatom's_Bader_charge_e": 0.1, "adatom's_Hirshfeld_moment_muB": 0.0, "change_in_the_work_function_eV": -0.21, "atoms_around_the_adatom_A": "W 0.00 0.00 0.00; Au 0.98 1.38 2.04; W -2.66 0.00 -0.08; W 0.88 -2.50 -0.08; W 2.69 0.07 -0.04; W -0.83 2.56 -0.04; W -0.89 -1.26 -2.23; W 0.95 1.35 -2.20; W -1.77 1.32 -2.20; W 1.84 -1.23 -2.20; W -1.82 -2.57 -0.07; W 1.93 2.73 -0.07"}, "other site 1": {"energy_over_the_lowest_site_eV": 0.133, "place": "0.2 Å from a long bridge (the lattice's own site)", "nearest_neighbours_A": "1 W at 2.44, 1 Au at 2.53, 1 W at 2.60, 1 W at 2.61", "height_over_the_clean_slab's_outermost_atom_A": 1.36, "most_displaced_atom_of_the_slab": "Au, by 0.61 Å", "adatom's_Bader_charge_e": 0.03, "adatom's_Hirshfeld_moment_muB": 0.0, "change_in_the_work_function_eV": -0.49, "atoms_around_the_adatom_A": "W 0.00 0.00 0.00; W -0.95 -1.34 -1.80; Au 1.32 1.87 -1.06; W -1.46 1.38 -1.66; W 1.79 -0.92 -1.66; W 0.10 0.14 -3.91"}}, "clean_surface": {"work_function_eV": {"r²SCAN+rVV10": 5.06, "PBEsol": 5.01, "RPBE": 4.8}, "top_layer's_d_band_centre_from_the_Fermi_level_eV": {"r²SCAN+rVV10": {"Au": -4.18, "W": -0.02}}}, "free_atom": {"moment_muB": {"r²SCAN+rVV10": 6.0, "PBEsol": 6.0, "RPBE": 6.0}, "note": "Each is that method's lowest state, while the real atom has 4 unpaired electrons (by ASE's table)."}, "run_times": ["r²SCAN+rVV10 relaxation of a bulk metal in the DFT code (1 atoms): 9 s on 8 vCPUs (AMD EPYC).", "r²SCAN+rVV10 relaxation of a clean slab (64 atoms): 430 s on 16 vCPUs (AMD EPYC).", "search for sites and paths on the learned potential PET-MAD-S v1.6.0 (65 atoms): 1,563 s on 8 vCPUs (AMD EPYC).", "r²SCAN+rVV10 single points that steer the search in the DFT code, 12 runs (65 atoms): 16 to 26 s each on one H100.", "search for sites and paths on the learned potential PET-OMAD-S v1.0.0, corrected to the DFT points so far (65 atoms): 295 s on 16 vCPUs (Intel Xeon).", "search for sites and paths on the learned potential PET-OMAD-S v1.0.0, corrected to the DFT points so far, 4 runs (65 atoms): 392 to 678 s each on 8 vCPUs (AMD EPYC).", "r²SCAN+rVV10 points that settle a minimum, and its search for lower states, in the DFT code, 3 runs (65 atoms): 35 to 64 s each on one H100.", "r²SCAN+rVV10 points that settle a saddle, and its search for lower states, in the DFT code, 4 runs (65 atoms): 37 to 88 s each on one H100.", "r²SCAN+rVV10 single point of a clean slab, with the search for lower states, in the DFT code (64 atoms): 1,358 s on 16 vCPUs (Intel Xeon).", "r²SCAN+rVV10 states of a free atom in the DFT code (1 atoms): 31 s on 8 vCPUs (AMD EPYC).", "r²SCAN+rVV10 single points for the adatom's vibrations in the DFT code, 2 runs (65 atoms): 20 to 24 s each on one H100.", "PBEsol relaxation of a bulk metal in the DFT code (1 atoms): 8 s on 8 vCPUs (AMD EPYC).", "PBEsol relaxation of a clean slab, 2 runs (64 atoms): 31 to 326 s each on 16 vCPUs (Intel Xeon, Intel Xeon 6975P-C).", "PBEsol single point of a clean slab, with the search for lower states, in the DFT code (64 atoms): 904 s on 16 vCPUs (Intel Xeon).", "PBEsol states of a free atom in the DFT code (1 atoms): 13 s on 8 vCPUs (AMD EPYC).", "PBEsol points that settle a minimum, and its search for lower states, in the DFT code, 2 runs (65 atoms): 32 to 33 s each on one H100.", "PBEsol points that settle a saddle, and its search for lower states, in the DFT code, 2 runs (65 atoms): 36 to 41 s each on one H100.", "RPBE relaxation of a bulk metal in the DFT code (1 atoms): 7 s on 8 vCPUs (AMD EPYC).", "RPBE relaxation of a clean slab, 2 runs (64 atoms): 23 to 630 s each on 16 vCPUs (AMD EPYC, Intel Xeon Platinum 8488C).", "RPBE single point of a clean slab, with the search for lower states, in the DFT code (64 atoms): 346 s on 16 vCPUs (Intel Xeon 6975P-C).", "RPBE states of a free atom in the DFT code (1 atoms): 13 s on 8 vCPUs (AMD EPYC).", "RPBE points that settle a minimum, and its search for lower states, in the DFT code, 2 runs (65 atoms): 35 to 36 s each on one H100.", "RPBE points that settle a saddle, and its search for lower states, in the DFT code, 2 runs (65 atoms): 39 to 50 s each on one H100."]}